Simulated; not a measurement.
{"formula": "Ag2HgGeTe3Se", "space_group": "Cm", "property": "surface energy and band edges", "of": {"face": "(1 1 0)", "terminations": ["half a plane of Te, with Hg at 0.57 Å beneath it as cut", "half a plane of Te, with Ag at 0.57 Å beneath it as cut"]}, "method": {"name": "r²SCAN+rVV10 on a slab", "program": "dft"}, "notes": ["The cut leaves half of one plane on each side, and a face that ends in a whole plane can have very different values.", "The cut breaks 4.7 Ag–Te (2.72 to 2.78 Å), 3.5 Hg–Te (2.81 to 2.82 Å) and 1.2 Ge–Te (2.64 Å) bonds per nm², for the two new faces together.", "The slab's two sides differ, so its energy and stress are their means, and any pair of numbers is in the order of the terminations.", "The slab is bare and stoichiometric. A learned potential (PET-OMat) chose its cut and starting positions, from which r²SCAN+rVV10 relaxed it, with its middle held.", "The values leave out spin–orbit coupling.", "The remaining notes are on the crystal's structure and ground state.", "The ground state's two gaps alone don't show whether spin–orbit coupling has inverted the bands.", "r²SCAN+rVV10 puts Cu's and Ag's filled d levels too high, so such a compound's gap is typically 0.6 to 1.1 eV too narrow, and can close.", "With spin–orbit coupling a gap in r²SCAN+rVV10 is usually too narrow, unless the bands are inverted, so it needn't be nearer the real one than the gap without."], "caution": "Some of these results are doubtful; see the notes after them.", "values": {"mean_surface_energy_J_per_m2": null, "ionisation_energy_eV": null, "electron_affinity_eV": null}, "structure": {"cell": {"a": 8.814, "b": 8.83, "c": 7.515, "beta": 125.11}, "sites": [["Ag", "4b", 0, 0.2282, 0], ["Hg", "2a", 0.5667, 0, 0.4969], ["Ge", "2a", 0.0344, 0, 0.4705], ["Te", "2a", 0.6693, 0, 0.2061], ["Te", "4b", 0.1261, 0.2315, 0.7309], ["Se", "2a", 0.1574, 0, 0.2616]], "relaxed_in": "r²SCAN+rVV10", "starting_structure": "a calculated one from the Open Quantum Materials Database", "slab": {"atoms": 64, "thickness_A": 22.3, "surface_cell": {"a": 6.24, "b": 13.73, "gamma": 89.5}}}, "ground_state": {"method": "r²SCAN+rVV10", "program": "dft", "energy_above_hull_meV_per_atom": 27, "magnetic_order": "none"}, "notes_on_the_results": {"notes": ["More than 3.5 Å below the face, neighbouring atoms move 0.5 Å against each other as the slab relaxes, so it may no longer be a piece of this crystal. So its figures are unreliable, and none is given as a value.", "The remaining notes are on the crystal's structure and ground state.", "The crystal's relaxation moved far from the starting structure."], "on_the_method": {"known_error": "None applies, since it gives no value."}}, "run_times": {"this_property": ["The learned potential PET-OMat, first guess at the structure, which DFT may not use (8 atoms): 6 s on 4 vCPUs (AMD EPYC).", "The learned potential PET-OMat, screening and relaxations of candidate slabs, 4 runs (at most 128 atoms): from 53 s (1 face) to 2.9 min (13 faces) on 16 vCPUs, summing to 5.6 min.", "r²SCAN+rVV10 single point, 27 runs: from 34 s (16 atoms, 84 k-points) to 6.4 min (64 atoms, 40 k-points, cell with vacuum) on 16 vCPUs (AMD EPYC), summing to 55 min.", "r²SCAN+rVV10 single point, 2 runs (8 atoms): 26 s (128 k-points) and 33 s (150 k-points) on 4 vCPUs (AMD EPYC).", "r²SCAN+rVV10 relaxation in a fixed cell, 8 runs (cell with vacuum): from 63 s (24 atoms, 9 k-points, 8 steps) to 4.3 min (64 atoms, 8 k-points, 10 steps) on 16 vCPUs (AMD EPYC), summing to 19 min.", "r²SCAN+rVV10 single point with band energies, 4 runs (cell with vacuum): from 1.9 min (40 atoms, 16 k-points, bands at 20 k-points) to 4.5 min (64 atoms, 15 k-points, bands at 17 k-points) on 16 vCPUs (AMD EPYC), summing to 15 min.", "r²SCAN+rVV10 single point with band energies (8 atoms, 75 k-points, bands at 1 k-point): 15 s on 4 vCPUs (AMD EPYC).", "HSE06 single point with band energies, 2 runs (8 atoms, 75 k-points): 52 s (bands at 2 k-points) and 63 s (bands at 5 k-points) on 16 vCPUs (AMD EPYC).", "HSE06 single point (8 atoms, 75 k-points): 1.9 min on 16 vCPUs (AMD EPYC).", "HSE06 single point (48 atoms, 6 k-points, cell with vacuum): 48 min on 32 vCPUs (AMD EPYC).", "Together these used 52 vCPU-hours.", "These runs were for 6 cuts of its faces together."]}}